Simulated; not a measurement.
{"formula": "C7H12ClNO6", "space_group": "P-1", "property": "Bader charges", "method": {"name": "r²SCAN+rVV10, with Bader's analysis of the density", "program": "our DFT code", "known_error": "In our tests on over 100 crystals, our DFT code's and VASP's mean charges of an element differed by 0.01 e in the median, and by about 0.3 e at most, in perchlorates, where our DFT code's match a calculation with all the electrons."}, "notes": ["Sites are numbered by element in the order of the structure's list, and are given only where an element's atoms differ by 0.05 e or more.", "A Bader charge is not an oxidation state: in a salt it's usually smaller, and in an alloy it also counts how the atoms share the space.", "Our own script averages the atoms' charges, and gives any maximum of the density on a bond between two like atoms of a non-metal or metalloid to those atoms.", "The remaining notes are on the crystal's structure and ground state.", "In a crystal of molecules, the gap in r²SCAN+rVV10 was typically 35 to 45% narrower than by G₀W₀ in our tests."], "structure": {"cell": {"a": 5.783, "b": 7.87, "c": 10.686, "alpha": 97.6, "beta": 95.21, "gamma": 94.48}, "sites": [["C", "2i", 0.0371, 0.2287, 0.0005], ["C", "2i", 0.077, 0.6263, 0.7621], ["C", "2i", 0.0949, 0.1535, 0.8769], ["C", "2i", 0.1157, 0.2758, 0.2279], ["C", "2i", 0.1736, 0.2067, 0.1117], ["C", "2i", 0.1591, 0.6751, 0.9891], ["C", "2i", 0.2149, 0.6031, 0.8704], ["H", "2i", 0.0176, 0.8497, 0.3938], ["H", "2i", 0.1312, 0.7162, 0.4637], ["H", "2i", 0.1502, 0.2285, 0.4153], ["H", "2i", 0.2481, 0.488, 0.6448], ["H", "2i", 0.2355, 0.7025, 0.1668], ["H", "2i", 0.3245, 0.1338, 0.104], ["H", "2i", 0.3465, 0.377, 0.3816], ["H", "2i", 0.3131, 0.0282, 0.7887], ["H", "2i", 0.2823, 0.9324, 0.5829], ["H", "2i", 0.373, 0.1676, 0.3351], ["H", "2i", 0.3635, 0.5273, 0.8649], ["H", "2i", 0.4569, 0.0959, 0.6346], ["O", "2i", 0.0255, 0.833, 0.2235], ["O", "2i", 0.0548, 0.8218, 0.4796], ["O", "2i", 0.114, 0.5597, 0.6442], ["O", "2i", 0.2818, 0.0684, 0.8781], ["O", "2i", 0.2955, 0.646, 0.0899], ["O", "2i", 0.4071, 0.9789, 0.6508], ["N", "2i", 0.2543, 0.2597, 0.3453], ["Cl", "2i", 0.4746, 0.6444, 0.3792]], "relaxed_in": "r²SCAN+rVV10", "starting_structure": "a measured one from the Crystallography Open Database"}, "values": {"mean_charges_e": {"C": 0.45, "H": 0.51, "O": -1.23, "N": -1.2, "Cl": -0.74}, "charges_of_unlike_sites_e": {"C1": 0.03, "C2": 0.59, "C3": 1.6, "C4": 0.29, "C5": 0.02, "C6": 0.63, "C7": 0.01, "H1": 0.64, "H2": 0.61, "H3": 0.52, "H4": 0.62, "H5": 0.64, "H6": 0.11, "H7": 0.49, "H8": 0.65, "H9": 0.64, "H10": 0.52, "H11": 0.12, "H12": 0.61, "O1": -1.27, "O2": -1.23, "O3": -1.21, "O4": -1.23, "O5": -1.2, "O6": -1.26}, "mean_basin_volumes_Å3": {"C": 8.8, "H": 2.7, "O": 17.0, "N": 13.0, "Cl": 30.1}}, "ground_state": {"method": "r²SCAN+rVV10", "program": "our DFT code", "energy_above_hull_meV_per_atom": 110, "magnetic_order": "none"}, "notes_on_the_results": {"notes": ["The remaining notes are on the crystal's structure and ground state.", "Its volume ends 7% smaller than in the measured structure from which it began. The calculation leaves out thermal and zero-point expansion."]}, "run_times": {"this_property": ["Our DFT code, r²SCAN+rVV10 single point with Bader charges (54 atoms, 84 k-points): 30 s on 16 vCPUs (AMD EPYC)."]}}